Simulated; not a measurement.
{"formula": "Ta2Cu", "space_group": "I4/mcm", "property": "electric field gradients and quadrupole couplings", "method": {"name": "r²SCAN", "program": "dft", "known_error": "In our tests on 74 crystals, 83 quadrupole couplings of various elements lay typically 10% from the measured ones, and within 25% four times in five, though small ones can be far off."}, "notes": ["The gradients are for atoms at rest. Vzz is the tensor's principal value of largest size. A coupling is the size of eQVzz/h, for the isotope's tabulated quadrupole moment Q (Stone, IAEA, INDC(NDS)-0833, 2021).", "Spin–orbit coupling is left out, which can move the gradients at and beside Ta. In our tests it moved some heavy elements' by next to nothing, and Bi's in Bi₂Se₃ by over half."], "caution": "Some of these results are doubtful; see the notes after them.", "values": {"sites": {"Ta": {"Vzz_1e21_V_per_m2": -6.64, "asymmetry": 0.25, "isotope": "181Ta", "quadrupole_coupling_size_MHz": 509, "highest_NQR_line_MHz": 108}, "Cu": {"Vzz_1e21_V_per_m2": 4.12, "asymmetry": 0.0, "Vzz_axis": "along c (towards a neighbouring Cu)", "isotope": "63Cu", "quadrupole_coupling_size_MHz": 21.9, "highest_NQR_line_MHz": 11.0}}}, "structure": {"cell": {"a": 6.295, "c": 4.8}, "sites": [["Ta", "8h", 0.1557, 0.6557, 0], ["Cu", "4a", 0, 0, 0.25]], "relaxed_in": "r²SCAN", "starting_structure": "a calculated one from the Alexandria database"}, "ground_state": {"method": "r²SCAN", "program": "dft", "energy_above_hull_meV_per_atom": 35, "magnetic_order": "none"}, "notes_on_the_results": {"notes": ["By Löwdin's projections, Cu's d orbitals hold 9.55 electrons, and dxy + dx²−y² − (dxz + dyz)/2 − dz² is −0.01, with z along the axis of Vzz. These counts move charge from anions to cations, so they compare only between sites with like neighbours, and to about 0.03 electron. A positive imbalance makes Vzz more positive, but uneven p orbitals, which aren't counted, often outweigh it.", "At Ta, a coarser mesh of k-points may change the gradient by up to a quarter, or by 0.04 × 10²¹ V/m² where it is small."]}, "run_times": {"this_property": ["r²SCAN single point with electric field gradients (6 atoms, 17×17×17 k-mesh): 12 s on 16 vCPUs (AMD EPYC).", "r²SCAN single point with electric field gradients (6 atoms, 13×13×13 k-mesh): 18 s on 4 vCPUs (AMD EPYC).", "r²SCAN single point (6 atoms, 10×10×10 k-mesh): 15 s on 4 vCPUs (AMD EPYC).", "Together these used 5.4 vCPU-minutes."]}}